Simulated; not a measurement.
{"formula": "TaON", "space_group": "P2_1/c", "property": "point defect", "of": {"defect": "W on Ta's site"}, "method": {"name": "r²SCAN supercell at one k-point, searched from several starting structures in PBEsol, relaxed in VASP, given its energies by single points in our DFT code, corrected for its size, and set against HSE06's band edges, with VASP's changes of energy in a larger supercell of 192 atoms", "program": "VASP 6.6.1 for the supercells' structures, with our DFT code for their energies, our DFT code for the band edges and the permittivity, and pydefect 0.10.1 for the correction", "known_error": "Twenty donors' levels were 0.15 eV from measured ones on average, but the seven deeper than 0.1 eV were 0.4 off and the worst 1.4; formation energies were 0.5 eV off for Schottky and Frenkel pairs, nearly all in halides, and a like calculation of neutral oxygen vacancies was 0.8 eV off; those tests had no larger supercell. All those tests but the oxygen vacancies' had VASP's energies for the supercells, and not our DFT code's. The cells weren't relaxed again in our DFT code, which would usually change the energies only slightly. A capture's relaxation and emission peak are more sensitive to that."}, "notes": ["Charges from +1 to −1 were calculated, in a supercell of 96 atoms whose images lie 10.4 Å apart. There, at one mean-value k-point, away from Γ, VASP relaxed 20 defect structures with PBEsol, and then, with r²SCAN, the best at each charge that the defect held. A relaxation stops, often at its first step in the second functional, once it is predicted to gain under 4 meV more in the first or 8 meV in the second, and that gain is counted. One that runs out of steps may have up to 50 meV left. The size correction (after Kumagai and Oba) uses a static permittivity of 19 to 33 by axis.", "Where W has a partly filled d or f shell, its levels are less sure, since r²SCAN misplaces such a shell.", "Spin–orbit coupling is left out, though it is strong in the 5d shell of W, so any level or spin that involves that shell is less sure.", "The remaining notes are on the crystal's structure and ground state.", "The gap in r²SCAN is typically 20 to 30% too narrow, by our tests."], "caution": "Some of these results are doubtful; see the notes after them.", "structure": {"cell": {"a": 4.972, "b": 5.035, "c": 5.186, "beta": 99.64}, "sites": [["Ta", "4e", 0.207, 0.0453, 0.2839], ["O", "4e", 0.4378, 0.1742, 0.653], ["N", "4e", 0.0557, 0.744, 0.5211]], "relaxed_in": "r²SCAN", "starting_structure": "a measured one from the Crystallography Open Database"}, "values": {"host_band_gap_eV": 3.12, "stable_charges": [1, 0, -1], "transition_levels": [{"charges": "+1/0", "above_valence_band_eV": 2.52, "below_conduction_band_eV": 0.6, "kind": "electron localised at the defect"}, {"charges": "0/-1", "above_valence_band_eV": null, "below_conduction_band_eV": null}], "formation_energy_with_fermi_level_at_valence_band_top_eV": {"+1": -1.25, "0": 1.27, "-1": 4.14}, "formation_energy_with_fermi_level_in_mid_gap_eV": 0.32, "growth_for_these_energies": {"favours_the_defect": "most", "chemical_potentials_from_elements_at_0_K_eV": {"W": 0.0, "Ta": -1.97}, "in_equilibrium_with": ["N₂ gas at 1000 K and 1 bar", "elemental W", "solid Ta₂O₅ (structure by analogy)"]}, "unpaired_electrons": {"+1": 0, "0": 1, "-1": 2}, "capture_of_a_carrier": {"charge_before": 0, "captures": "hole", "zero_phonon_line_eV": 2.52, "relaxation_energy_eV": 0.41, "mean_phonon_energy_meV": 81, "huang_rhys_factor": 5.0, "classical_barrier_to_nonradiative_capture_eV": 2.75, "emission_peak_if_radiative_eV": 2.11, "emission_width_at_300_K_eV": 0.45}}, "ground_state": {"method": "r²SCAN", "program": "our DFT code", "energy_above_hull_meV_per_atom": 0, "magnetic_order": "none"}, "notes_on_the_results": {"notes": ["Aligned by the mean electrostatic potential, HSE06's valence-band top lies 0.54 eV below r²SCAN's, and its conduction-band bottom 0.26 eV above r²SCAN's, whose gap is 2.33 eV with the supercell's settings. These values leave out spin–orbit coupling, which hardly changes the ground state's gap. Unless it is said below, a deep level stays put while those edges move, so its depth changes by that edge's shift.", "The formation energies and levels are from single points in our DFT code with r²SCAN, at the same k-point, on the structures that VASP relaxed: the perfect cell's and the defect's at charges of +1, 0 and −1, and also as the trapped electron distorts it. The elements' energies are our DFT code's too, as the chemical potentials are. The structures, the spins, the orbitals that decide which states count, the changes in the larger supercell and the relaxation that follows a capture are VASP's. So are r²SCAN's own gap and band edges above.", "With r²SCAN, VASP also relaxed the states that are stable or nearly so in a larger supercell, of 192 atoms whose images lie 13.1 Å apart, and corrected them likewise. That changed their energies by 0.00 eV at +1, 0.00 eV at 0, +0.01 eV at 0 with the electron trapped and +0.03 eV at −1. The results include those changes, while the structures, the relaxation that follows a capture and any other state's energy are the first cell's. Counting from the valence-band top, the first cell alone gave (+1/0) at 2.51 eV; (0/−1) unsettled at 2.85 eV.", "At the level (+1/0) the electron is localised on a single W (one with 4 N and 3 O neighbours). Its energy is taken from the orbital that it fills, in the distorted cell with that orbital empty, since r²SCAN would spread it out, and moves with the conduction-band bottom from r²SCAN to HSE06. The level (0/−1) isn't settled, since if the localised electron comes out too deep, it comes out too near the conduction band. The crossing (+1/−1) doesn't depend on that, and lies 2.69 eV above the valence-band top.", "At a charge of +1, it has 3 O at 1.96 to 2.14 Å and 4 N at 1.98 to 2.11 Å, where Ta had 3 O at 2.01 to 2.16 Å and 4 N at 2.05 to 2.17 Å. At a charge of −1, with two unpaired electrons and 68% of the atoms' spin on one W, it has 3 O at 2.06 to 2.13 Å and 4 N at 2.07 to 2.13 Å, where Ta had 3 O at 2.01 to 2.16 Å and 4 N at 2.05 to 2.17 Å. At a charge of 0 the defect has the localised electron. 59% of its orbital is on one W. The W's 3 bonds to O, of 1.96 to 2.14 Å, change by between −0.02 and +0.03 Å, and its 4 bonds to N, of 1.98 to 2.11 Å, lengthen by between 0.02 and 0.06 Å.", "At a charge of 0 the defect can capture a hole from the valence-band top, which frees 2.52 eV. The atoms then move, by 1.0 amu^½ Å in mass-weighted distance, and give 0.41 eV to phonons, so the emission peaks at 2.11 eV. Of that relaxation, 0.16 eV is the correction for the cell's size, mostly for the ions' polarisation beyond it. The motion and its forces are only those within the cell. By the forces that set off that motion, the phonons' mean energy is 81 meV, and so the Huang–Rhys factor is 5.0. That makes the band 0.43 eV wide at half its height in the cold, and 0.45 eV at 300 K. The two states' parabolas cross 2.8 eV up, which is the classical barrier to capture without light. Any error in HSE06's gap passes into these energies. Stiff modes rule the phonons' mean energy, so the Huang–Rhys factor is a lower bound. This isn't the light of a transition within W's own d or f shells, which wasn't calculated. In our tests in GaN, this method's emission peaks were 0.15 to 0.9 eV too low.", "These numbers aren't settled, and are only for information. Counted from the valence-band top, the runs put the level (0/−1) at 2.87 eV.", "N₂ and O₂ are taken as no richer than at 1000 K and 1 bar, and all else is at 0 K. With the Fermi level less than 1.25 eV above the valence-band top its energy is below zero, so it would form until it had pushed the Fermi level back.", "The charge 0 is stable by only 0.17 eV, which is within this method's error, so it may not be stable at all. Each charge's spin was chosen at a k-point that splits degenerate levels, and in PBEsol unless another came close there, so a higher one may be the true one. Only the nearest neighbours are listed, so longer bonds may be left out. In such a compound of Ta, HSE06's gap may be too wide as well as too narrow, and the levels' depths err with it. The edges' error also passes into the formation energies of charged states, and of those with a shallow or localised carrier.", "The remaining notes are on the crystal's structure and ground state.", "Only estimates put some other structures of this formula higher, so one may still be lower. They rest partly on a stored DFT result in ABINIT's r²SCAN, shifted by a fit to the scale of our DFT code's r²SCAN, and partly on a structure that a learned potential relaxed, and DFT didn't."]}, "run_times": {"this_property": ["Our DFT code, r²SCAN single point, 6 runs: from 8 s (12 atoms, 80 k-points) to 1.7 min (96 atoms, 1 k-point, spin-polarised) on 4 vCPUs, summing to 5.3 min.", "Our DFT code, HSE06 single point with band energies (12 atoms, 80 k-points, bands at 5 k-points): 49 s on 16 vCPUs (AMD EPYC).", "Our DFT code, r²SCAN single point with band energies, 2 runs (12 atoms, 160 k-points): 14 s (bands at 4 k-points) and 15 s (bands at 18 k-points) on 4 vCPUs.", "Our DFT code, r²SCAN DFPT Γ-point phonons, permittivity and Born charges with their ground state (12 atoms, 120 k-points, further k-points of its own for the field's response): 18 s on 16 vCPUs (AMD EPYC).", "pydefect, finite-size charge corrections, 30 runs: 2 to 4 s each on 4 vCPUs, summing to 88 s.", "Its runs, timed or not, include those on the perfect crystal, and any on an element, but not those behind its hull of competing phases."]}}